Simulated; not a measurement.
{"formula": "Ni2Al2Si", "space_group": "P-3m1", "property": "electric field gradients and quadrupole couplings", "method": {"name": "r²SCAN", "program": "our DFT code", "known_error": "In our tests on 74 crystals, 83 quadrupole couplings of various elements lay typically 10% from the measured ones, and within 25% four times in five, though small ones can be far off."}, "notes": ["The gradients are for atoms at rest. Vzz is the tensor's principal value of largest size. A coupling is the size of eQVzz/h, for the isotope's tabulated quadrupole moment Q (Stone, IAEA, INDC(NDS)-0833, 2021).", "The gradient at Ni is less sure than the known error says. In our repeats of gradients over 0.3 × 10²¹ V/m² that passed our other checks, our DFT code's and VASP's sizes differed by over a quarter at 17 of 48 sites of Ni and 12 of 44 of Ir, against 4% of all others."], "caution": "Some of these results are doubtful; see the notes after them.", "structure": {"cell": {"a": 3.9, "c": 4.904}, "sites": [["Ni", "2d", "1/3", "2/3", 0.1465], ["Al", "2d", "1/3", "2/3", 0.6481], ["Si", "1a", 0, 0, 0]], "relaxed_in": "r²SCAN", "starting_structure": "a calculated one from the Alexandria database"}, "values": {"sites": {"Ni": {"Vzz_1e21_V_per_m2": -0.07, "asymmetry": 0.0, "isotope": "61Ni", "quadrupole_coupling_size_MHz": 0.259, "highest_NQR_line_MHz": 0.129}, "Al": {"Vzz_1e21_V_per_m2": -1.7, "asymmetry": 0.0, "Vzz_axis": "along c (towards a neighbouring Ni)", "isotope": "27Al", "quadrupole_coupling_size_MHz": 6.02, "highest_NQR_line_MHz": 1.8}, "Si": {"Vzz_1e21_V_per_m2": 5.04, "asymmetry": 0.0}}}, "ground_state": {"method": "r²SCAN", "program": "our DFT code", "energy_above_hull_meV_per_atom": 15, "magnetic_order": "none"}, "notes_on_the_results": {"notes": ["By Löwdin's projections, Al's p orbital along the axis of Vzz holds 0.85 electrons, and the two across it 0.73 each on average. These counts move charge from anions to cations, so they compare only between sites with like neighbours, and to about 0.03 electron. In our tests an imbalance of under 0.2 electron followed the gradient poorly.", "At Ni and Si, a coarser mesh of k-points may change the gradient by up to a quarter, or by 0.04 × 10²¹ V/m² where it is small.", "The remaining notes are on the crystal's structure and ground state.", "The crystal lies 15 meV per atom above another structure of this formula, one from our own calculations in space group P3m1."]}, "run_times": {"this_property": ["Our DFT code, r²SCAN single point with electric field gradients (5 atoms, 6,174 k-points): 9 s on 16 vCPUs (AMD EPYC).", "Our DFT code, r²SCAN single point with electric field gradients (5 atoms, 3,328 k-points): 20 s on 4 vCPUs (AMD EPYC).", "Our DFT code, r²SCAN single point (5 atoms, 1,690 k-points): 13 s on 4 vCPUs (AMD EPYC).", "Together these used 4.6 vCPU-minutes."]}}